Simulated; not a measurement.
{"formula": "Pd6AuIn5", "space_group": "Immm", "property": "orbital make-up of the electronic states", "method": {"name": "r²SCAN, with Löwdin's projections of the states", "program": "our DFT code", "known_error": "In our tests on 61 crystals, our DFT code and VASP agreed within 0.05 eV on a centre and 1 point on a share nine times in ten, but another choice of orbitals often changes a share by 10 to 60% of itself, and typically moves a centre by 0.1 eV, or by 0.3 for an early metal's d and 0.7 for a metal's p."}, "notes": ["Our DFT code projects the states on free atoms' orbitals, made orthogonal by Löwdin's method, and our own script averages over energy, so counts and shares are approximate.", "A shell's centre is the mean energy of the middle 80% of its filled states, over all its element's atoms, and its marks are the means around their 10% and 90% points. Its count includes its share of the bonds, so a formally empty shell has one too.", "Energies are from the Fermi level, and states are counted down to −12 eV, or −17 for In 5s and In 5p. A shell may have gaps between its marks, so its centre is a mean and needn't be a level. Weight in a distant band can pull a mark far out, and the centre too.", "Densities of states are of both spins, and are converged to about 5%, except beside narrow peaks and in dips. Those at the Fermi level are averaged over about 0.1 eV, so beside a steep edge they take in its tail.", "The rest of the states lies in shells that aren't named, such as most elements' outer s, or in no orbital, as between the atoms. Most metals' empty p shells aren't projected on, so their neighbours' counts and shares take in part of that weight.", "These states are calculated without spin–orbit coupling, which would split Au 5d and In 5p."], "values": {"filled_shells": {"Pd 4d": {"electrons_per_atom": 9.4, "centre_eV": -3.19, "lower_mark_eV": -5.0, "upper_mark_eV": -1.8}, "Au 5d": {"electrons_per_atom": 9.7, "centre_eV": -4.38, "lower_mark_eV": -5.5, "upper_mark_eV": -2.3}, "In 5s": {"electrons_per_atom": 1.0, "centre_eV": -6.67, "lower_mark_eV": -8.9, "upper_mark_eV": -2.2}, "In 5p": {"electrons_per_atom": 2.1, "centre_eV": -3.85, "lower_mark_eV": -7.5, "upper_mark_eV": -0.6}}, "states_at_the_fermi_level_per_eV_per_atom": 0.34, "mean_states_per_eV_per_atom_in_ranges_from_the_fermi_level": {"−1.5 to 0 eV": 0.38, "−0.3 to 0 eV": 0.36, "0 to 0.3 eV": 0.33, "0 to 1.5 eV": 0.27}, "shares_at_the_fermi_level_percent": {"In 5p": 42, "Pd 4d": 34, "In 5s": 10, "Au 5d": 2, "the rest": 12}, "states_at_the_fermi_level_per_eV_per_atom_of_its_element": {"Pd 4d": 0.23, "Au 5d": 0.092, "In 5s": 0.08, "In 5p": 0.34}}, "structure": {"cell": {"a": 4.523, "b": 6.709, "c": 13.595}, "sites": [["Pd", "4g", 0, 0.2666, 0], ["Pd", "8l", 0, 0.2414, 0.328], ["Au", "2b", 0, 0.5, 0.5], ["In", "2c", 0.5, 0.5, 0], ["In", "4i", 0, 0, 0.1555], ["In", "4j", 0.5, 0, 0.3306]], "relaxed_in": "r²SCAN", "starting_structure": "a calculated one from the Alexandria database"}, "ground_state": {"method": "r²SCAN", "program": "our DFT code", "energy_above_hull_meV_per_atom": 8, "magnetic_order": "none"}, "notes_on_the_results": {"notes": ["Within 1.5 eV of the Fermi level the density of states, per eV and atom and averaged over about 0.1 eV, is highest (0.53) at −0.80 eV. It stays above half of that from −1.38 to +1.18 eV. Within 1.5 eV of the Fermi level it is lowest (0.19) at the upper end of that range."]}, "run_times": {"this_property": ["Our DFT code, r²SCAN single point with density of states (12 atoms, 8×8×8 k-mesh, 15×15×15 k-mesh for the density of states): 63 s on 16 vCPUs (AMD EPYC)."]}}